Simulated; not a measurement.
{"formula": "NbCuAl", "space_group": "Amm2", "property": "plasma frequency and Fermi velocity", "method": {"name": "r²SCAN", "program": "The DFT code and BoltzTraP2 26.3.1", "known_error": "In our tests on 28 metals, its plasma frequencies missed the measured ones by 13% in the median and were mostly too high, most of all in the magnets Fe and FeSn, at 1.7 and 2.6 times the measured."}, "notes": ["BoltzTraP2 interpolated the bands from 524 irreducible k-points. The sums over the Fermi surface are at 300 K, without spin–orbit coupling. The plasma frequency is Drude's, unscreened. All electrons are taken to have one mean free path λ, which isn't calculated. Correlations that make electrons heavier are left out."], "values": {"plasma_frequency_eV": 2.29, "rms_fermi_velocity_1e5_m_per_s": 2.47, "resistivity_times_mean_free_path_1e-16_ohm_m2": 27.3, "lowest_plasma_frequency_eV": 1.86, "highest_plasma_frequency_eV": 2.89, "resistivity_times_mean_free_path_along_best_axis_1e-16_ohm_m2": 19.7, "resistivity_times_mean_free_path_along_worst_axis_1e-16_ohm_m2": 38.4}, "structure": {"cell": {"a": 8.06, "b": 5.063, "c": 8.554}, "sites": [["Nb", "4c", 0.1821, 0, 0], ["Nb", "4c", 0.3121, 0, 0.3261], ["Cu", "2a", 0, 0, 0.492], ["Cu", "2b", 0.5, 0, 0.8236], ["Cu", "4d", 0, 0.2395, 0.2517], ["Al", "4c", 0.2368, 0, 0.668], ["Al", "4e", 0.5, 0.2419, 0.0685]], "relaxed_in": "r²SCAN", "starting_structure": "a calculated one from the Materials Project"}, "ground_state": {"method": "r²SCAN", "program": "dft", "energy_above_hull_meV_per_atom": 35, "magnetic_order": "none"}, "notes_on_the_results": {"notes": ["The plasma frequency is 2.89 eV along a, 1.98 along b and 1.86 along c, with a root mean square of 2.29. On their own k-mesh, these sums have 0.48 states per eV and atom at the Fermi level.", "The resistivity times λ is 19.7 × 10⁻¹⁶ Ω m² along a, 30.4 along b and 38.4 along c, with a harmonic mean of 27.3.", "The remaining notes are on the crystal's structure and ground state.", "The crystal lies 35 meV per atom above another structure of this formula, one from our own calculations in space group Cmcm."]}, "run_times": {"this_property": ["r²SCAN single point with band energies, 5 runs (12 atoms, 256 k-points): from 14 s (bands at 93 k-points) to 27 s (bands at 320 k-points) on 16 vCPUs (AMD EPYC), summing to 1.8 min.", "BoltzTraP2, band interpolation and Boltzmann transport, 3 runs (12 atoms, 8 bands): from 5 s (93 irreducible k-points) to 6 s (524 irreducible k-points) on 4 vCPUs (AMD EPYC), summing to 16 s.", "Together these used 29 vCPU-minutes."]}}